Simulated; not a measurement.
{"series": "Ions by the loss of O from SOBrₙ, in the gas", "what_changes": "the number of Br ligands, n", "about": "These values are gathered from the members' own records, and the series may have further members that aren't given here. A pair of members is compared in the methods that have both. The methods disagree on it if two put it in opposite orders, each by more than any stated margin, and it's otherwise too close to tell if one is within that margin. Signs are counted likewise. A percentage is null where the mean size is within the margin. Agreement between methods doesn't show that they're right.", "quantities": [{"quantity": "the threshold at 0 K of dissociative attachment, with the electron on what is lost, in eV", "methods_and_checks": ["A threshold is the least energy that an electron has to bring for the parts at rest, with no barrier or resonance calculated, and a negative one means that the step gives out energy. Single points in PySCF, in a triple-zeta basis with diffuse functions (quadruple zeta for CCSD(T)), on ωB97X-D3(BJ) structures, with a shared spin–orbit shift and, unless the value is vertical, zero-point energy. A member may never have been made. Each ion has the lowest form that any start reached. Other isomers weren't searched for, and may lie lower. Thresholds of attachment aren't checked against measurements."], "members": [{"member": "e⁻ + SO → S + O⁻", "ωB97M-V": 3.93, "PBE0-D3(BJ)": 4.04, "r²SCAN-D4": 4.16, "B2GP-PLYP-D3(BJ)": 3.91, "CCSD(T)": 3.85}, {"member": "e⁻ + SOBr → SBr + O⁻", "ωB97M-V": 3.17, "PBE0-D3(BJ)": 3.31, "r²SCAN-D4": 3.43, "B2GP-PLYP-D3(BJ)": 3.2, "CCSD(T)": 3.17}, {"member": "e⁻ + SOBr2 → SBr2 + O⁻", "ωB97M-V": 2.66, "PBE0-D3(BJ)": 2.87, "r²SCAN-D4": 3.06, "B2GP-PLYP-D3(BJ)": 2.79, "CCSD(T)": 2.74}], "agreement": {"margin": 0.05, "all methods": {"on_each_member's_sign": {"agree": 3, "disagree": 0}, "on_each_pair's_order": {"agree": 3, "disagree": 0}}, "PBE0-D3(BJ) against ωB97M-V": {"on_each_member's_sign": {"agree": 3, "disagree": 0}, "on_each_pair's_order": {"agree": 3, "disagree": 0}, "mean_difference": 0.153, "mean_absolute_difference_as_percent_of_the_mean_size": 4.7, "mean_absolute_difference_in_changes_between_members_as_percent_of_their_mean_size": 7.9}, "r²SCAN-D4 against ωB97M-V": {"on_each_member's_sign": {"agree": 3, "disagree": 0}, "on_each_pair's_order": {"agree": 3, "disagree": 0}, "mean_difference": 0.297, "mean_absolute_difference_as_percent_of_the_mean_size": 9.1, "mean_absolute_difference_in_changes_between_members_as_percent_of_their_mean_size": 13.4}, "B2GP-PLYP-D3(BJ) against ωB97M-V": {"on_each_member's_sign": {"agree": 3, "disagree": 0}, "on_each_pair's_order": {"agree": 3, "disagree": 0}, "mean_difference": 0.0467, "mean_absolute_difference_as_percent_of_the_mean_size": 1.8, "mean_absolute_difference_in_changes_between_members_as_percent_of_their_mean_size": 11.8}, "CCSD(T) against ωB97M-V": {"on_each_member's_sign": {"agree": 3, "disagree": 0}, "on_each_pair's_order": {"agree": 3, "disagree": 0}, "mean_difference": 0.0, "mean_absolute_difference_as_percent_of_the_mean_size": 1.6, "mean_absolute_difference_in_changes_between_members_as_percent_of_their_mean_size": 12.6}}}, {"quantity": "the threshold at 0 K of dissociative ionisation, in eV", "methods_and_checks": ["A threshold is the least energy that an electron has to bring for the parts at rest, with no barrier or resonance calculated, and a negative one means that the step gives out energy. Single points in PySCF, in a triple-zeta basis with diffuse functions (quadruple zeta for CCSD(T)), on ωB97X-D3(BJ) structures, with a shared spin–orbit shift and, unless the value is vertical, zero-point energy. A member may never have been made. Each ion has the lowest form that any start reached. Other isomers weren't searched for, and may lie lower. The check that follows covers only the members that are marked as within it. On 16 measured thresholds of dissociative ionisation (of halomethanes, three hydrides and three carbonyls), ωB97M-V is off by a mean of 0.25 eV (2.1%), which passes the limit of 3% that was set beforehand, as do its trends."], "members": [{"member": "e⁻ + SO → S⁺ + O + 2 e⁻", "ωB97M-V": 15.79, "PBE0-D3(BJ)": 15.8, "r²SCAN-D4": 16.02, "B2GP-PLYP-D3(BJ)": 15.54, "CCSD(T)": 15.49}, {"member": "e⁻ + SOBr → SBr⁺ + O + 2 e⁻", "ωB97M-V": 14.02, "PBE0-D3(BJ)": 13.99, "r²SCAN-D4": 14.15, "B2GP-PLYP-D3(BJ)": 13.87, "CCSD(T)": 13.94}, {"member": "e⁻ + SOBr2 → SBr2⁺ + O + 2 e⁻", "ωB97M-V": 13.29, "PBE0-D3(BJ)": 13.24, "r²SCAN-D4": 13.44, "B2GP-PLYP-D3(BJ)": 13.25, "CCSD(T)": 13.34}], "agreement": {"margin": 0.05, "all methods": {"on_each_member's_sign": {"agree": 3, "disagree": 0}, "on_each_pair's_order": {"agree": 3, "disagree": 0}}, "PBE0-D3(BJ) against ωB97M-V": {"on_each_member's_sign": {"agree": 3, "disagree": 0}, "on_each_pair's_order": {"agree": 3, "disagree": 0}, "mean_difference": -0.0233, "mean_absolute_difference_as_percent_of_the_mean_size": 0.2, "mean_absolute_difference_in_changes_between_members_as_percent_of_their_mean_size": 2.4}, "r²SCAN-D4 against ωB97M-V": {"on_each_member's_sign": {"agree": 3, "disagree": 0}, "on_each_pair's_order": {"agree": 3, "disagree": 0}, "mean_difference": 0.17, "mean_absolute_difference_as_percent_of_the_mean_size": 1.2, "mean_absolute_difference_in_changes_between_members_as_percent_of_their_mean_size": 4.0}, "B2GP-PLYP-D3(BJ) against ωB97M-V": {"on_each_member's_sign": {"agree": 3, "disagree": 0}, "on_each_pair's_order": {"agree": 3, "disagree": 0}, "mean_difference": -0.147, "mean_absolute_difference_as_percent_of_the_mean_size": 1.0, "mean_absolute_difference_in_changes_between_members_as_percent_of_their_mean_size": 8.4}, "CCSD(T) against ωB97M-V": {"on_each_member's_sign": {"agree": 3, "disagree": 0}, "on_each_pair's_order": {"agree": 3, "disagree": 0}, "mean_difference": -0.11, "mean_absolute_difference_as_percent_of_the_mean_size": 1.0, "mean_absolute_difference_in_changes_between_members_as_percent_of_their_mean_size": 14.0}}}, {"quantity": "the threshold at 0 K of dissociative attachment, with the electron on what remains, in eV", "methods_and_checks": ["A threshold is the least energy that an electron has to bring for the parts at rest, with no barrier or resonance calculated, and a negative one means that the step gives out energy. Single points in PySCF, in a triple-zeta basis with diffuse functions (quadruple zeta for CCSD(T)), on ωB97X-D3(BJ) structures, with a shared spin–orbit shift and, unless the value is vertical, zero-point energy. A member may never have been made. Each ion has the lowest form that any start reached. Other isomers weren't searched for, and may lie lower. Thresholds of attachment aren't checked against measurements."], "members": [{"member": "e⁻ + SO → S⁻ + O", "ωB97M-V": 3.27, "PBE0-D3(BJ)": 3.34, "r²SCAN-D4": 3.52, "B2GP-PLYP-D3(BJ)": 3.28, "CCSD(T)": 3.21}, {"member": "e⁻ + SOBr → SBr⁻ + O", "ωB97M-V": 2.12, "PBE0-D3(BJ)": 2.29, "r²SCAN-D4": 2.55, "B2GP-PLYP-D3(BJ)": 2.13, "CCSD(T)": 2.04}, {"member": "e⁻ + SOBr2 → SBr2⁻ + O", "ωB97M-V": 2.0, "PBE0-D3(BJ)": 1.94, "r²SCAN-D4": 2.1, "B2GP-PLYP-D3(BJ)": 1.92, "CCSD(T)": 1.95}], "agreement": {"margin": 0.05, "all methods": {"on_each_member's_sign": {"agree": 3, "disagree": 0}, "on_each_pair's_order": {"agree": 3, "disagree": 0}}, "PBE0-D3(BJ) against ωB97M-V": {"on_each_member's_sign": {"agree": 3, "disagree": 0}, "on_each_pair's_order": {"agree": 3, "disagree": 0}, "mean_difference": 0.06, "mean_absolute_difference_as_percent_of_the_mean_size": 4.1, "mean_absolute_difference_in_changes_between_members_as_percent_of_their_mean_size": 18.1}, "r²SCAN-D4 against ωB97M-V": {"on_each_member's_sign": {"agree": 3, "disagree": 0}, "on_each_pair's_order": {"agree": 3, "disagree": 0}, "mean_difference": 0.26, "mean_absolute_difference_as_percent_of_the_mean_size": 10.6, "mean_absolute_difference_in_changes_between_members_as_percent_of_their_mean_size": 26.0}, "B2GP-PLYP-D3(BJ) against ωB97M-V": {"on_each_member's_sign": {"agree": 3, "disagree": 0}, "on_each_pair's_order": {"agree": 3, "disagree": 0}, "mean_difference": -0.02, "mean_absolute_difference_as_percent_of_the_mean_size": 1.4, "mean_absolute_difference_in_changes_between_members_as_percent_of_their_mean_size": 7.1}, "CCSD(T) against ωB97M-V": {"on_each_member's_sign": {"agree": 3, "disagree": 0}, "on_each_pair's_order": {"agree": 3, "disagree": 0}, "mean_difference": -0.0633, "mean_absolute_difference_as_percent_of_the_mean_size": 2.6, "mean_absolute_difference_in_changes_between_members_as_percent_of_their_mean_size": 2.4}}}]}